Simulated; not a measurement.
{"formula": "Fe2GaAl", "space_group": "P4/mmm", "property": "magnetic moments under pressure", "method": {"name": "r²SCAN, from cells of slightly less and more volume with the shape and atoms relaxed, at 0 K", "program": "dft", "known_error": "In our tests of r²SCAN on three strongly magnetic metals, the net moment's fall with pressure was within 12% of the measured one in two of them, but three times too small in YFe₂, and in 29 crystals whose d ln m/d ln V was 1 or more, another meta-GGA found no magnetic order in half, and typically differed by a factor of two in the rest."}, "notes": ["The remaining notes are on the crystal's structure and ground state.", "r²SCAN puts the magnetic metals Cr, Fe and Co too low in energy beside many of their compounds, so one that has been made can seem unstable, most of all where that element is among its competing phases.", "r²SCAN can give a metal moments that are too large, or that the real one lacks, and can choose the wrong order."], "caution": "The crystal's structure or ground state is in some doubt; see the notes after the results.", "values": {"log_moment_slope_with_log_volume": 0.77, "hydrostatic_bulk_modulus_GPa": 141}, "structure": {"cell": {"a": 2.616, "c": 7.487}, "sites": [["Fe", "2g", 0, 0, 0.2507], ["Ga", "1c", 0.5, 0.5, 0], ["Al", "1d", 0.5, 0.5, 0.5]], "relaxed_in": "r²SCAN", "starting_structure": "a calculated one from the Alexandria database"}, "ground_state": {"method": "r²SCAN", "program": "dft", "energy_above_hull_meV_per_atom": 9, "magnetic_order": "antiferromagnetic"}, "notes_on_the_results": {"notes": ["With 2% less and more volume (steps of 0.02 in ln V), and the shape and atoms relaxed, in the same magnetic order, the pressure changes by +2.95 and −2.69 GPa, which is a bulk modulus of 141 GPa. Each 1% of volume changes a by 0.31% and c by 0.39%.", "The integral of the spin density's size, which is 1.39 μB per atom, changes by −1.56% when squeezed and by +1.53% when stretched, so d ln m/d ln V is 0.77.", "The remaining notes are on the crystal's structure and ground state.", "The crystal's relaxation moved far from the starting structure."]}, "run_times": {"this_property": ["r²SCAN relaxation in a fixed cell, 7 runs (4 atoms, 3,888 k-points, spin-polarised): from 11 s (2 steps) to 23 s (3 steps) on 16 vCPUs (AMD EPYC), summing to 1.9 min."]}}